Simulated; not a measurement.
{"formula": "Sn3PSe2", "space_group": "I4/mmm", "property": "orbital make-up of the electronic states", "method": {"name": "r²SCAN+rVV10, with Löwdin's projections of the states", "program": "our DFT code", "known_error": "In our tests on 61 crystals, our DFT code and VASP agreed within 0.05 eV on a centre and 1 point on a share nine times in ten, but another choice of orbitals often changes a share by 10 to 60% of itself, and typically moves a centre by 0.1 eV, or by 0.3 for an early metal's d and 0.7 for a metal's p."}, "notes": ["Our DFT code projects the states on free atoms' orbitals, made orthogonal by Löwdin's method, and our own script averages over energy, so counts and shares are approximate.", "A shell's centre is the mean energy of the middle 80% of its filled states, over all its element's atoms, and its marks are the means around their 10% and 90% points. Its count includes its share of the bonds, so a formally empty shell has one too.", "Energies are from the Fermi level, and states are counted down to −17 eV. A shell may have gaps between its marks, so its centre is a mean and needn't be a level. Weight in a distant band can pull a mark far out, and the centre too.", "Densities of states are of both spins, and are converged to about 5%, except beside narrow peaks and in dips. Those at the Fermi level are averaged over about 0.1 eV, so beside a steep edge they take in its tail.", "The rest of the states lies in shells that aren't named, such as most elements' outer s, or in no orbital, as between the atoms.", "These states are calculated without spin–orbit coupling, which would split Se 4p and Sn 5p."], "structure": {"cell": {"a": 4.098, "c": 17.762}, "sites": [["Sn", "2a", 0, 0, 0], ["Sn", "4e", 0, 0, 0.3444], ["P", "2b", 0, 0, 0.5], ["Se", "4e", 0, 0, 0.1656]], "relaxed_in": "r²SCAN+rVV10", "starting_structure": "a calculated one from the Alexandria database"}, "values": {"filled_shells": {"Sn 5s": {"electrons_per_atom": 1.8, "centre_eV": -6.19, "lower_mark_eV": -9.9, "upper_mark_eV": -0.9}, "Sn 5p": {"electrons_per_atom": 1.9, "centre_eV": null, "lower_mark_eV": null, "upper_mark_eV": -1.0}, "P 3p": {"electrons_per_atom": 3.7, "centre_eV": -3.16, "lower_mark_eV": -7.3, "upper_mark_eV": -0.8}, "Se 4p": {"electrons_per_atom": 4.5, "centre_eV": -3.56, "lower_mark_eV": -7.0, "upper_mark_eV": -1.2}}, "states_at_the_fermi_level_per_eV_per_atom": 0.35, "mean_states_per_eV_per_atom_in_ranges_from_the_fermi_level": {"−1.5 to 0 eV": 0.4, "−0.3 to 0 eV": 0.39, "0 to 0.3 eV": 0.31, "0 to 1.5 eV": 0.2}, "shares_at_the_fermi_level_percent": {"Sn 5p": 25, "P 3p": 24, "Sn 5s": 23, "Se 4p": 21, "the rest": 7}, "states_at_the_fermi_level_per_eV_per_atom_of_its_element": {"Sn 5s": 0.16, "Sn 5p": 0.17, "P 3p": 0.5, "Se 4p": 0.22}}, "ground_state": {"method": "r²SCAN+rVV10", "program": "our DFT code", "energy_above_hull_meV_per_atom": 79, "magnetic_order": "none"}, "notes_on_the_results": {"notes": ["Part of Sn 5p lies far down, among the s bands, which pull its lower mark down to −12.5 eV, and can pull its centre too, which comes out at −4.45 eV, so neither is given as a value.", "Within 1.5 eV of the Fermi level the density of states, per eV and atom and averaged over about 0.1 eV, is highest (0.49) at −0.60 eV. Within 1.5 eV of the Fermi level it is lowest (0.057) at +0.80 eV."]}, "run_times": {"this_property": ["Our DFT code, r²SCAN+rVV10 single point with density of states (6 atoms, 9×9×9 k-mesh, 17×17×17 k-mesh for the density of states): 18 s on 16 vCPUs (AMD EPYC)."]}}